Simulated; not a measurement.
{"formula": "C13H15Cl2NO2", "space_group": "P-1", "property": "band gap under pressure", "method": {"name": "r²SCAN+rVV10, from cells of slightly less and more volume with the shape and atoms relaxed, at 0 K", "program": "dft", "known_error": "In our tests of r²SCAN on nine mostly stiff crystals without moments, the gap's dE/d ln V was on average 1.0 eV from the measured one and its dE/dP 7 meV per GPa, though a soft crystal's error per GPa can be many times that."}, "notes": ["The remaining notes are on the crystal's structure and ground state.", "In a crystal of molecules, the gap in r²SCAN+rVV10 was typically 35 to 45% narrower than by G₀W₀ in our tests."], "caution": "Some of these results are doubtful; see the notes after them.", "values": {"gap_slope_with_pressure_meV_per_GPa": null, "gap_slope_with_log_volume_eV": null, "least_direct_gap_slope_with_log_volume_eV": null, "hydrostatic_bulk_modulus_GPa": null}, "structure": {"cell": {"a": 7.443, "b": 9.094, "c": 10.233, "alpha": 101.29, "beta": 97.43, "gamma": 100.67}, "sites": [["C", "2i", 0.1373, 0.1206, 0.3487], ["C", "2i", 0.1183, 0.3565, 0.2926], ["C", "2i", 0.1798, 0.0638, 0.2253], ["C", "2i", 0.1587, 0.3046, 0.1665], ["C", "2i", 0.1928, 0.1563, 0.1296], ["C", "2i", 0.234, 0.1039, -0.0034], ["C", "2i", 0.2645, 0.9623, 0.952], ["C", "2i", 0.3019, 0.8999, 0.8197], ["C", "2i", 0.3226, 0.7471, 0.7916], ["C", "2i", 0.3154, 0.9823, 0.7176], ["C", "2i", 0.3627, 0.6791, 0.6684], ["C", "2i", 0.3519, 0.9147, 0.5935], ["C", "2i", 0.3799, 0.7653, 0.5709], ["H", "2i", 0.1373, 0.671, 0.167], ["H", "2i", 0.0822, 0.3008, 0.4772], ["H", "2i", 0.1208, 0.0547, 0.4252], ["H", "2i", 0.088, 0.4688, 0.3246], ["H", "2i", 0.1988, 0.9468, 0.2032], ["H", "2i", 0.1605, 0.3793, 0.0958], ["H", "2i", 0.3312, 0.6541, 0.1333], ["H", "2i", 0.2589, 0.8822, 0.0183], ["H", "2i", 0.2369, 0.1854, 0.9318], ["H", "2i", 0.303, 0.6821, 0.869], ["H", "2i", 0.2948, 0.099, 0.7337], ["H", "2i", 0.381, 0.5619, 0.6484], ["H", "2i", 0.3609, 0.9773, 0.5142], ["H", "2i", 0.3185, 0.3819, 0.8058], ["H", "2i", 0.5415, 0.482, 0.0938], ["O", "2i", 0.2117, 0.6702, 0.0955], ["O", "2i", 0.5584, 0.5892, 0.1364], ["N", "2i", 0.1106, 0.265, 0.3808], ["Cl", "2i", 0.0558, 0.2962, 0.6784], ["Cl", "2i", 0.4438, 0.6887, 0.4195]], "relaxed_in": "r²SCAN+rVV10", "starting_structure": "a measured one from the Crystallography Open Database"}, "ground_state": {"method": "r²SCAN+rVV10", "program": "dft", "energy_above_hull_meV_per_atom": 182, "band_gap_eV": 2.01, "magnetic_order": "none"}, "notes_on_the_results": {"notes": ["Under pressure the cell has a strain that costs next to nothing, so no slope is given.", "Its elastic constants didn't settle whether the structure is mechanically stable, and these results are for it with its symmetry kept.", "The remaining notes are on the crystal's structure and ground state.", "The crystal's relaxation moved far from the starting structure.", "Its volume ends 7% smaller than in the measured structure from which it began. The calculation leaves out thermal and zero-point expansion.", "Started from a learned potential's guess instead, DFT relaxes the crystal into another form, with space group P-1 and 10.12 Å³ per atom, which is 5 meV per atom lower."]}, "run_times": {"this_property": ["r²SCAN+rVV10 relaxation in a fixed cell, 7 runs (66 atoms, 60 k-points): from 55 s (1 step) to 3.7 min (10 steps) on 16 vCPUs (Intel Xeon), summing to 15 min."]}}